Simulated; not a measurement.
{"formula": "GdCrSO6", "space_group": "P-31c", "property": "Bader charges", "method": {"name": "r²SCAN+U (U = 1 eV on Cr), with Bader's analysis of the density", "program": "our DFT code", "known_error": "In our tests on over 100 crystals, our DFT code's and VASP's mean charges of an element differed by 0.01 e in the median, and by about 0.3 e at most, in perchlorates, where our DFT code's match a calculation with all the electrons."}, "notes": ["A Bader charge is not an oxidation state: in a salt it's usually smaller, and in an alloy it also counts how the atoms share the space.", "Our own script averages the atoms' charges, and gives any maximum of the density on a bond between two like atoms of a non-metal or metalloid to those atoms.", "The remaining notes are on the crystal's structure and ground state.", "In our tests on oxides, the gap in r²SCAN with a U missed measured ones by 0.5 eV on average, and was about as often too wide as too narrow.", "r²SCAN+U can choose the wrong magnetic order, or give one to a crystal that really has none."], "structure": {"cell": {"a": 4.862, "c": 9.633}, "sites": [["Gd", "2b", 0, 0, 0], ["Cr", "2c", "1/3", "2/3", 0.25], ["S", "2d", "2/3", "1/3", 0.25], ["O", "12i", 0.0439, 0.394, 0.6497]], "relaxed_in": "r²SCAN+U (U = 1 eV on Cr)", "starting_structure": "a calculated one from the Open Quantum Materials Database"}, "values": {"mean_charges_e": {"Gd": 2.3, "Cr": 1.87, "S": 3.35, "O": -1.25}, "mean_basin_volumes_Å3": {"Gd": 14.7, "Cr": 7.8, "S": 3.8, "O": 12.1}}, "ground_state": {"method": "r²SCAN+U", "program": "our DFT code", "energy_above_hull_meV_per_atom": 315, "magnetic_order": "antiferromagnetic"}, "run_times": {"this_property": ["Our DFT code, r²SCAN+U single point with Bader charges (36 atoms, 128 k-points, spin-polarised): 1.9 min on 16 vCPUs (Intel Xeon)."]}}